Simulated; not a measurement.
{"formula": "NaZnP", "space_group": "P4/nmm", "property": "point defect", "of": {"defect": "Na on Zn's site"}, "method": {"name": "DD-RSH-CAM supercell at one k-point, with the atoms held where r²SCAN left them after a search in PBEsol, and corrected for its size", "program": "VASP 6.6.1, with our DFT code for the band gap and the permittivities, and pydefect 0.10.1 for the correction"}, "notes": ["Charges from +1 to −1 were calculated, in a supercell of 48 atoms whose images lie 10.6 Å apart. There, at one mean-value k-point, away from Γ, VASP relaxed nine defect structures with PBEsol, and then, with r²SCAN, the best at each charge that the defect held. A relaxation stops, often at its first step in the second functional, once it is predicted to gain under 4 meV more in the first or 8 meV in the second, and that gain is counted. One that runs out of steps may have up to 50 meV left. The size correction (after Kumagai and Oba) uses a static permittivity of 10.8 to 18.2 by axis.", "Only the nearest neighbours are listed, so longer bonds may be left out.", "A shallow level's depth isn't the hybrid's own, since the model takes its mass and permittivity from the study in r²SCAN.", "The remaining notes are on the crystal's structure and ground state.", "A real form can lie above another if it is made at high pressure or temperature. DFT can also misrank two forms, as r²SCAN puts rutile above anatase, and hcp Co above bcc.", "The gap in r²SCAN is typically 20 to 30% too narrow, by our tests."], "caution": "Some of these results are doubtful; see the notes after them.", "structure": {"origin_choice": 2, "cell": {"a": 4.03, "c": 6.864}, "sites": [["Na", "2c", 0.25, 0.25, 0.3552], ["Zn", "2a", 0.75, 0.25, 0], ["P", "2c", 0.25, 0.25, 0.7886]], "relaxed_in": "r²SCAN", "starting_structure": "a calculated one from the Materials Project"}, "values": {"host_band_gap_eV": 2.15, "stable_charges": [0, -1], "transition_levels": [{"charges": "0/-1", "above_valence_band_eV": 0.04, "below_conduction_band_eV": 2.12, "kind": "shallow acceptor"}]}, "ground_state": {"method": "r²SCAN", "program": "our DFT code", "energy_above_hull_meV_per_atom": 21, "magnetic_order": "none"}, "notes_on_the_results": {"notes": ["VASP then ran DD-RSH-CAM on two of the defect's structures and on the perfect cell, with the atoms held. Those are the states that were stable in r²SCAN or might become so, and the hybrid hasn't tested any other charge. The valence-band top is the perfect cell's highest level, moved by r²SCAN's step from its k-point to the true top, and the gap of 2.2 eV is DD-RSH-CAM's by our DFT code. DD-RSH-CAM's share of exact exchange falls from 100% at short range to 13% at long range, which is the inverse of the crystal's electronic permittivity, and is half way between at 0.4 Å.", "As the Fermi level rises through the gap, the defect's charge goes from 0 to −1. (0/−1) is shallow: no deeper state of its hole was found, and a hydrogen-like model with a calculated band mass of 0.64 free-electron masses binds it by roughly 0.038 eV. No positive state was found to be stable in the gap.", "Counting from the valence-band top, the study from r²SCAN's energies, in HSE06's gap of 1.8 eV, has (0/−1) shallow, about 0.038 eV from the valence-band top by a hydrogen-like model.", "At a charge of −1, it has 4 P at 2.64 Å, 4 Zn at 2.84 Å and 4 Na at 3.14 Å, where Zn had 4 P at 2.48 Å, 4 Zn at 2.85 Å and 4 Na at 3.16 Å.", "In DD-RSH-CAM some of the charge is in a band at a charge of 0, so that state is left out.", "These further numbers aren't settled. A state at a charge of 0 isn't counted, since some of the charge is in a band. If it is counted, then by DD-RSH-CAM's own states, at 0 and −1, (0/−1) lies 0.10 eV inside the valence band. The energy of so spread a hole depends on the cell. At its one k-point, the perfect crystal's highest filled level lies 0.58 eV below the valence-band top, and the hole gains up to 0.25 eV by exchange with itself.", "The remaining notes are on the crystal's structure and ground state.", "The crystal lies 21 meV per atom above another structure of this formula, one built by analogy with a form of KZnP, in space group P6_3/mmc."], "on_the_method": {"known_error": "This sort of defect wasn't checked systematically, but donors' levels deeper than 0.1 eV were 0.4 eV from measured ones on average, and anion vacancies' 0.2 eV."}}, "run_times": {"this_property": ["Our DFT code, r²SCAN DFPT permittivity and Born charges with their ground state (6 atoms, 192 k-points, 1,352-point k-mesh for the density and further k-points of its own for the field's response): 76 s on 4 vCPUs (AMD EPYC).", "Our DFT code, RPA@r²SCAN dielectric matrix at one q-point with its ground state (6 atoms, 4 k-points, 1,001 empty bands, 150 eV screening cutoff): 10 s on 16 vCPUs (AMD EPYC).", "Our DFT code, DD-RSH-CAM single point (6 atoms, 128 k-points): 18 s on 16 vCPUs (AMD EPYC).", "Our DFT code, DD-RSH-CAM's screened stand-in single point with band energies (6 atoms, 128 k-points, bands at 3 k-points): 50 s on 16 vCPUs (AMD EPYC).", "Our DFT code, r²SCAN single point (6 atoms, 96 k-points): 4 s on 4 vCPUs (AMD EPYC).", "Our DFT code, HSE06 single point with band energies (6 atoms, 128 k-points, bands at 3 k-points): 28 s on 16 vCPUs (AMD EPYC).", "Our DFT code, r²SCAN single point with band energies (6 atoms, 245 k-points, bands at 4 k-points): 4 s on 4 vCPUs (AMD EPYC).", "Our DFT code, r²SCAN DFPT Γ-point phonons, permittivity and Born charges with their ground state (6 atoms, 192 k-points, 1,352-point k-mesh for the density and further k-points of its own for the field's response): 36 s on 16 vCPUs (Intel Xeon).", "pydefect, finite-size charge corrections, 9 runs: 2 to 3 s each on 4 vCPUs, summing to 19 s.", "Its runs, timed or not, include those on the perfect crystal, and the semilocal search for the defect's structures."]}}